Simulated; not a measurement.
{"formula": "BaMgCdAs2", "space_group": "P3m1", "property": "electric field gradients and quadrupole couplings", "method": {"name": "r²SCAN+rVV10", "program": "dft", "known_error": "In our tests on 74 crystals, 83 quadrupole couplings of various elements lay typically 10% from the measured ones, and within 25% four times in five, though small ones can be far off."}, "notes": ["The gradients are for atoms at rest. Vzz is the tensor's principal value of largest size. A coupling is the size of eQVzz/h, for the isotope's tabulated quadrupole moment Q (Stone, IAEA, INDC(NDS)-0833, 2021). A site's number counts its element's sites in the structure's order."], "caution": "The crystal's structure or ground state is in some doubt; see the notes after the results.", "values": {"sites": {"Ba": {"Vzz_1e21_V_per_m2": -2.99, "asymmetry": 0.0, "isotope": "137Ba", "quadrupole_coupling_size_MHz": 17.1, "highest_NQR_line_MHz": 8.53}, "Mg": {"Vzz_1e21_V_per_m2": 0.053, "asymmetry": 0.0, "isotope": "25Mg", "quadrupole_coupling_size_MHz": 0.255, "highest_NQR_line_MHz": 0.077}, "Cd": {"Vzz_1e21_V_per_m2": 0.49, "asymmetry": 0.0}, "As1": {"Vzz_1e21_V_per_m2": -7.31, "asymmetry": 0.0, "Vzz_axis": "along c (towards a neighbouring Mg)", "isotope": "75As", "quadrupole_coupling_size_MHz": 55.0, "highest_NQR_line_MHz": 27.5}, "As2": {"Vzz_1e21_V_per_m2": 5.55, "asymmetry": 0.0, "Vzz_axis": "along c (towards a neighbouring Cd)", "isotope": "75As", "quadrupole_coupling_size_MHz": 41.7, "highest_NQR_line_MHz": 20.9}}}, "structure": {"cell": {"a": 4.493, "c": 7.704}, "sites": [["Ba", "1a", 0, 0, 0], ["Mg", "1b", "1/3", "2/3", 0.3801], ["Cd", "1c", "2/3", "1/3", 0.6287], ["As", "1b", "1/3", "2/3", 0.7352], ["As", "1c", "2/3", "1/3", 0.2713]], "relaxed_in": "r²SCAN+rVV10", "starting_structure": "a calculated one from the Open Quantum Materials Database"}, "ground_state": {"method": "r²SCAN+rVV10", "program": "dft", "energy_above_hull_meV_per_atom": 0, "magnetic_order": "none"}, "notes_on_the_results": {"notes": ["By Löwdin's projections, As1's p orbital along the axis of Vzz holds 1.55 electrons, and the two across it 1.47 each on average; As2's p orbital along the axis of Vzz holds 1.49 electrons, and the two across it 1.56 each on average. These counts move charge from anions to cations, so they compare only between sites with like neighbours, and to about 0.03 electron. In our tests an imbalance of under 0.2 electron followed the gradient poorly.", "The remaining notes are on the crystal's structure and ground state.", "At its size, the gap in r²SCAN+rVV10 is typically 20 to 40% too narrow, by our tests, and can be under half the real one."]}, "run_times": {"this_property": ["r²SCAN+rVV10 single point with electric field gradients (5 atoms, 375 k-points): 23 s on 4 vCPUs (Intel Xeon).", "r²SCAN+rVV10 single point (5 atoms, 375 k-points): 24 s on 4 vCPUs (Intel Xeon).", "Together these used 3.1 vCPU-minutes."]}}